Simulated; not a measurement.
{"formula": "ScCoIrSi2", "space_group": "I-4m2", "property": "orbital make-up of the electronic states", "method": {"name": "r²SCAN, with Löwdin's projections of the states", "program": "our DFT code", "known_error": "In our tests on 61 crystals, our DFT code and VASP agreed within 0.05 eV on a centre and 1 point on a share nine times in ten, but another choice of orbitals often changes a share by 10 to 60% of itself, and typically moves a centre by 0.1 eV, or by 0.3 for an early metal's d and 0.7 for a metal's p."}, "notes": ["Our DFT code projects the states on free atoms' orbitals, made orthogonal by Löwdin's method, and our own script averages over energy, so counts and shares are approximate.", "A shell's centre is the mean energy of the middle 80% of its filled states, over all its element's atoms, and its marks are the means around their 10% and 90% points. Its count includes its share of the bonds, so a formally empty shell has one too.", "Energies are from the Fermi level, and states are counted down to −12 eV, or −17 for Sc 3d and Si 3p. A shell may have gaps between its marks, so its centre is a mean and needn't be a level. Weight in a distant band can pull a mark far out, and the centre too.", "Densities of states are of both spins, and are converged to about 5%, except beside narrow peaks and in dips. Those at the Fermi level are averaged over about 0.1 eV, so beside a steep edge they take in its tail.", "The rest of the states lies in shells that aren't named, such as most elements' outer s, or in no orbital, as between the atoms. Most metals' empty p shells aren't projected on, so their neighbours' counts and shares take in part of that weight.", "The d shell of Sc is wide enough to take in part of the neighbours' states, so its weight in the filled states and at the Fermi level can be too high.", "These states are calculated without spin–orbit coupling, which would split Ir 5d.", "The remaining notes are on the crystal's structure and ground state.", "r²SCAN puts the magnetic metals Cr, Fe and Co too low in energy beside many of their compounds, so one that has been made can seem unstable, most of all where that element is among its competing phases."], "values": {"filled_shells": {"Sc 3d": {"electrons_per_atom": 1.9, "centre_eV": -2.4, "lower_mark_eV": -6.9, "upper_mark_eV": -0.4}, "Co 3d": {"electrons_per_atom": 8.0, "centre_eV": -1.94, "lower_mark_eV": -4.0, "upper_mark_eV": -0.9}, "Ir 5d": {"electrons_per_atom": 8.1, "centre_eV": -4.03, "lower_mark_eV": -6.4, "upper_mark_eV": -1.5}, "Si 3p": {"electrons_per_atom": 3.0, "centre_eV": -4.38, "lower_mark_eV": -7.4, "upper_mark_eV": -1.6}}, "states_at_the_fermi_level_per_eV_per_atom": 0.43, "mean_states_per_eV_per_atom_in_ranges_from_the_fermi_level": {"−1.5 to 0 eV": 0.72, "−0.3 to 0 eV": 0.38, "0 to 0.3 eV": 0.35, "0 to 1.5 eV": 0.54}, "shares_at_the_fermi_level_percent": {"Sc 3d": 33, "Co 3d": 27, "Si 3p": 17, "Ir 5d": 13, "the rest": 10}, "states_at_the_fermi_level_per_eV_per_atom_of_its_element": {"Sc 3d": 0.7, "Co 3d": 0.57, "Ir 5d": 0.28, "Si 3p": 0.18}}, "structure": {"cell": {"a": 3.874, "c": 9.724}, "sites": [["Sc", "2a", 0, 0, 0], ["Co", "2c", 0, 0.5, 0.25], ["Ir", "2d", 0, 0.5, 0.75], ["Si", "4e", 0, 0, 0.3793]], "relaxed_in": "r²SCAN", "starting_structure": "a calculated one from the Open Quantum Materials Database"}, "ground_state": {"method": "r²SCAN", "program": "our DFT code", "energy_above_hull_meV_per_atom": 45, "magnetic_order": "none"}, "notes_on_the_results": {"notes": ["Within 1.5 eV of the Fermi level the density of states, per eV and atom and averaged over about 0.1 eV, is highest (1.30) at −1.45 eV. It stays above half of that from −2.98 to −0.83 eV, which reaches beyond those 1.5 eV. Within 1.5 eV of the Fermi level it is lowest (0.32) at +0.20 eV."]}, "run_times": {"this_property": ["Our DFT code, r²SCAN single point with density of states (5 atoms, 10×10×10 k-mesh, 18×18×18 k-mesh for the density of states): 42 s on 4 vCPUs (AMD EPYC)."]}}